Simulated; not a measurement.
{"property": "core-level binding energies and their shifts (XPS)", "surface": "Ru(0001), with a quarter layer of O in hcp hollows (2×2)", "species": "SiH2(NMe2)2 (bis(dimethylamino)silane), adsorbed whole. Its Si is bonded to 1 O and 1 Ru of the surface; 1 of its H is bonded to 1 Ru of the surface; 2 of its N are each bonded to 1 Ru of the surface. Within the slab 2 Ru–O bonds opened.", "structure_from": "r²SCAN+rVV10 in our DFT code relaxed it, after a search with a learned potential. It's the lowest structure found in which the adsorbate stays whole, but the search also met a lower product of a reaction. In that functional it lies at -2.87 eV from the clean slab and the free adsorbate.", "series": ["Core levels after adsorption of the dimethylaminosilanes on Ru(0001), with a quarter layer of O in hcp hollows (2×2), changing the number of amino groups", "Core levels after adsorption of the disubstituted silanes, SiH2X2, on Ru(0001), with a quarter layer of O in hcp hollows (2×2), changing the group X", "Core levels after adsorption of SiH2(NMe2)2 on the metals, nitrides and oxides that meet in selective deposition, changing the surface", "Core levels after adsorption of SiH2(NMe2)2 on Ru(0001), changing how the surface is ended"], "slab": "The slab was cut from the bulk crystal, with 4 atomic layers. The lowest 2 are held at the bulk's places. Here its cell has 64 Ru, 4 O, Si, 14 H, 4 C and 2 N in all, on 1.01 nm², which makes 0.99 of the added species per nm².", "definition": "A binding energy is the energy that takes one electron out of that atom's core shell, with the other electrons relaxed and the nuclei held, as in the main line of an X-ray photoelectron spectrum (XPS). It counts from the Fermi level. For a shift from a gas, the clean face's work function is added. A shift is this line less the other, so that a positive one is a higher binding energy. Its initial-state part is the change in the depth of the shell's Kohn–Sham level without a hole, and its final-state part is the rest, which is negative where the hole is better screened. Satellites, multiplets and vibrations are left out.", "method": "Plane-wave PAW DFT in VASP 6.6.1, in r²SCAN, RPBE and PBEsol, all on that one structure, with a cutoff of 450 eV, real-space projectors, Gaussian smearing of 0.15 eV, a shifted 3×3 mesh, and the Coulomb kernel cut off across the vacuum. The PAW files are Ru, O, Si_GW, H, C and N_GW. Each energy is the difference of two self-consistent total energies, with and without the hole (ΔSCF). The hole is spherical and has no spin, and the rest of the core is frozen. The runs have no spin. The electron goes to the Fermi level. Our own classical correction, for a charge and its mirror image with the calculated dipole, takes out the repulsion of the hole's periodic images. Charges are Bader's, from critic2, and count the hole's own. They're only a rough guide to a shift, since a hole makes its atom's basin swell, and the border between two atoms of one element moves easily. So a species' gain of Bader electrons overstates what the hole draws from the slab, most of all where its atom is bonded to the surface. A bond here is a distance within about 0.4 Å of the sum of two covalent radii. For H that is 0.3 Å, but one of the species' that bridges to the surface stays bonded until it's about a fifth further off than in the free molecule.", "scale": "The calculation gives only differences, so each functional is made to match one measured line of each element, which no shift depends on: Si 2p3/2 at 107.1 eV in SiH4 gas (our estimate from the 107.3 eV that Ozaki et al., 2016 give for Si 2p, which we take for the doublet's centre); N 1s at 405.52 eV in NH3 gas (as given by Jana and Herbert, 2023); C 1s at 290.84 eV in CH4 gas (as given by Wang and Chong, 2025); Ru 3d5/2 at 280 eV from the Fermi level in ruthenium (as given by the X-Ray Data Booklet); O 1s at 539.9 eV in H2O gas (as given by Ozaki et al., 2016).", "known_errors": "Our lab check was on faces of metals, clean and with atoms or small molecules. r²SCAN missed 19 measured shifts of the substrate's own top atoms by 0.07 eV on average, or 20% of their mean size (RPBE by 0.06 eV and PBEsol by 0.06 eV), and by 0.1 at most, and had the right sign in 15 of the 15 of 0.2 eV or more. It missed 34 binding energies by 0.20 eV on average, or 0.05% (RPBE by 0.26 eV and PBEsol by 0.27 eV), and by 0.7 at most. In a change of those from one species or surface to another it missed by 0.29 eV, or 23% of the changes' mean size. That met our own marks. It had no case like this one, with such a species on this sort of substrate, so these values' errors may be larger. On the molecules by which we chose the PAW files, r²SCAN's shifts differed on average from those of all-electron PySCF, whose whole core relaxes, by 0.18 eV for Si (7%; 6 molecules; 0.11 eV in the final-state part alone), 0.04 eV for N (1%; 8 molecules; 0.02 eV in the final-state part alone), 0.05 eV for C (1%; 10 molecules; 0.03 eV in the final-state part alone), 0.34 eV for Ru (5%; 3 molecules; 0.07 eV in the final-state part alone) and 0.03 eV for O (2%; 8 molecules; 0.05 eV in the final-state part alone). In tests on Al, Cu or Ru, a line moved by 0.02 eV on average and 0.07 at most with the holes twice as far apart, at the same coverage (6 holes, in PBEsol); by 0.01 eV on average and 0.02 at most with a finer k-mesh (6 holes, in PBEsol); by 0.04 eV on average and 0.14 at most with a cutoff of 600 eV and exact projectors (6 holes, in r²SCAN). At the top of a tall species the holes' distance moved one by 0.11 eV. No thicker slab of a metal was tested. No shift of a surface species from a free molecule was checked against measurements, and such a one also has the error of the face's vacuum level. The lines are for this coverage, and include the field of the species in the other cells. In three PBEsol tests outside metals, a quarter of the coverage moved a line by 0.14 to 0.37 eV, or 14 to 27% of the species' change to the vacuum level. A line also depends on its structure: bonds 0.02 Å shorter moved one molecule's Hf 4f by 0.22 eV.", "substrate": {"about": "Its own lines are of a hole in a supercell of 96 atoms of the bulk crystal, at the slab's calculated lattice. The scales' crystals have lattices of their own, so even a pure metal's line can differ a little from the one that sets its scale.", "binding_energy_eV": {"Ru 3d5/2": {"r²SCAN": 279.99, "RPBE": 280.0, "PBEsol": 279.99}}, "clean_face's_work_function_eV": {"r²SCAN": 5.21, "RPBE": 5.02, "PBEsol": 5.3}, "work_function_with_the_species_in_r²SCAN_eV": 4.33}, "lines": [{"line": "Si 2p3/2", "atom": "Si1", "which_is": "Si in SiH2(NMe2)2, bonded to 2 H and 2 N, and to O and Ru of the surface", "atoms_like_it_with_itself": 1, "bond_lengths_ang": {"H": [1.5, 1.73], "N": [1.94, 1.96], "surface O": [1.65], "surface Ru": [2.64]}, "height_over_the_clean_face's_outermost_heavy_atom_ang": 1.1, "binding_energy_eV": {"r²SCAN": 100.43, "RPBE": 100.44, "PBEsol": 100.41}, "shifts": [{"from": "free SiH2(NMe2)2's Si bonded to 2 H and 2 N", "eV": {"r²SCAN": -0.7, "RPBE": -0.8, "PBEsol": -0.57}, "initial-state_part_in_r²SCAN_eV": 1.89, "final-state_part_in_r²SCAN_eV": -2.59}], "in_r²SCAN": {"bader_charge_without_and_with_the_hole_e": [2.79, 2.14], "species'_gain_of_bader_electrons_with_the_hole": 0.86, "correction_for_the_hole's_images_already_included_eV": -0.02}}, {"line": "N 1s", "atom": "N2", "which_is": "N in SiH2(NMe2)2, bonded to 2 C and Si, and to Ru of the surface", "atoms_like_it_with_itself": 2, "bond_lengths_ang": {"C": [1.47, 1.47], "Si": [1.94], "surface Ru": [2.24]}, "height_over_the_clean_face's_outermost_heavy_atom_ang": 1.1, "binding_energy_eV": {"r²SCAN": 398.01, "RPBE": 398.11, "PBEsol": 398.26}, "shifts": [{"from": "free SiH2(NMe2)2's N bonded to 2 C and Si", "eV": {"r²SCAN": -0.77, "RPBE": -0.81, "PBEsol": -0.59}, "initial-state_part_in_r²SCAN_eV": 2.04, "final-state_part_in_r²SCAN_eV": -2.81}], "in_r²SCAN": {"bader_charge_without_and_with_the_hole_e": [-1.34, -1.25], "species'_gain_of_bader_electrons_with_the_hole": 0.58, "range_of_the_like_atoms'_initial-state_shifts_from_this_one_eV": [0.0, 0.24], "correction_for_the_hole's_images_already_included_eV": -0.03}}, {"line": "C 1s", "atom": "C3", "which_is": "C in SiH2(NMe2)2, bonded to 3 H and N", "atoms_like_it_with_itself": 3, "bond_lengths_ang": {"H": [1.09, 1.09, 1.1], "N": [1.47]}, "height_over_the_clean_face's_outermost_heavy_atom_ang": 1.8, "binding_energy_eV": {"r²SCAN": 284.76, "RPBE": 284.8, "PBEsol": 284.75}, "shifts": [{"from": "free SiH2(NMe2)2's C bonded to 3 H and N", "eV": {"r²SCAN": -1.29, "RPBE": -1.36, "PBEsol": -1.18}, "initial-state_part_in_r²SCAN_eV": 0.91, "final-state_part_in_r²SCAN_eV": -2.2}], "in_r²SCAN": {"bader_charge_without_and_with_the_hole_e": [0.33, -0.8], "species'_gain_of_bader_electrons_with_the_hole": 0.48, "range_of_the_like_atoms'_initial-state_shifts_from_this_one_eV": [-0.09, 0.23], "correction_for_the_hole's_images_already_included_eV": -0.06}}, {"line": "C 1s", "atom": "C4", "which_is": "C in SiH2(NMe2)2, bonded to 3 H and N", "atoms_like_it_with_itself": 1, "bond_lengths_ang": {"H": [1.09, 1.1, 1.11], "N": [1.46]}, "height_over_the_clean_face's_outermost_heavy_atom_ang": 1.5, "binding_energy_eV": {"r²SCAN": 285.11, "RPBE": 285.08, "PBEsol": 285.05}, "shifts": [{"from": "free SiH2(NMe2)2's C bonded to 3 H and N", "eV": {"r²SCAN": -0.93, "RPBE": -1.07, "PBEsol": -0.89}, "initial-state_part_in_r²SCAN_eV": 1.67, "final-state_part_in_r²SCAN_eV": -2.6}], "in_r²SCAN": {"bader_charge_without_and_with_the_hole_e": [0.33, -0.78], "species'_gain_of_bader_electrons_with_the_hole": 0.51, "correction_for_the_hole's_images_already_included_eV": -0.03}}, {"line": "Ru 3d5/2", "atom": "Ru5", "which_is": "surface Ru bonded to H and 9 Ru, and to Si of the species", "atoms_like_it_with_itself": 1, "bond_lengths_ang": {"H": [1.69], "Ru": "2.58 to 2.81", "species Si": [2.64]}, "height_over_the_clean_face's_outermost_heavy_atom_ang": -1.2, "binding_energy_eV": {"r²SCAN": 279.88, "RPBE": 279.88, "PBEsol": 279.86}, "shifts": [{"from": "the substrate's own line", "eV": {"r²SCAN": -0.12, "RPBE": -0.12, "PBEsol": -0.13}, "initial-state_part_in_r²SCAN_eV": -0.21, "final-state_part_in_r²SCAN_eV": 0.09}], "in_r²SCAN": {"bader_charge_without_and_with_the_hole_e": [-0.03, -0.33], "correction_for_the_hole's_images_already_included_eV": 0.0}}, {"line": "O 1s", "atom": "O6", "which_is": "surface O bonded to Ru, and to Si of the species", "atoms_like_it_with_itself": 1, "bond_lengths_ang": {"Ru": [1.99], "species Si": [1.65]}, "height_over_the_clean_face's_outermost_heavy_atom_ang": 0.7, "binding_energy_eV": {"r²SCAN": 529.24, "RPBE": 529.3, "PBEsol": 529.49}, "in_r²SCAN": {"bader_charge_without_and_with_the_hole_e": [-1.29, -0.84], "correction_for_the_hole's_images_already_included_eV": -0.01}}, {"line": "Ru 3d5/2", "atom": "Ru7", "which_is": "surface Ru bonded to 9 Ru, and to N of the species", "atoms_like_it_with_itself": 2, "bond_lengths_ang": {"Ru": "2.62 to 2.76", "species N": [2.24]}, "height_over_the_clean_face's_outermost_heavy_atom_ang": -1.1, "binding_energy_eV": {"r²SCAN": 279.72, "RPBE": 279.74, "PBEsol": 279.77}, "shifts": [{"from": "the substrate's own line", "eV": {"r²SCAN": -0.27, "RPBE": -0.26, "PBEsol": -0.23}, "initial-state_part_in_r²SCAN_eV": -0.22, "final-state_part_in_r²SCAN_eV": -0.05}], "in_r²SCAN": {"bader_charge_without_and_with_the_hole_e": [0.17, -0.13], "range_of_the_like_atoms'_initial-state_shifts_from_this_one_eV": [0.0, 0.18], "correction_for_the_hole's_images_already_included_eV": 0.0}}], "agreement_of_the_functionals": {"shifts_whose_sign_they_agree_on": 6, "shifts_whose_sign_they_disagree_on": 0, "their_mean_span": "0.15 eV, or 21% of the shifts' mean size"}, "clean_face's_top_atoms'_binding_energies_in_r²SCAN_eV": ["O bonded to 3 Ru, 0.0 Å deep: 530.12", "Ru bonded to O and 9 Ru, 1.1 Å deep: 280.10", "Ru bonded to 9 Ru, 1.2 Å deep: 279.49", "Ru bonded to 12 Ru, 3.2 Å deep: 280.20"], "structure": {"about": "In Å, with z along the outward normal. The atoms with lines are numbered, and the rest of the species and the slab's nearest atoms follow.", "cell_ang": [[10.788, 0.0, 0.0], [-5.394, 9.343, 0.0], [0.0, 0.0, 21.0]], "atoms": ["Si1 0.00 0.00 0.00", "N2 -0.01 -1.94 0.00", "C3 1.17 -2.44 0.73", "C4 1.57 2.35 0.36", "Ru5 1.35 -0.14 -2.27", "O6 -1.60 0.12 -0.35", "Ru7 -0.04 -2.40 -2.20", "H 1.62 -0.13 -0.60", "H 0.37 0.04 1.46", "C -1.18 -2.43 0.74", "H 2.10 -2.06 0.30", "H 1.11 -2.12 1.77", "H 1.20 -3.53 0.69", "H -1.14 -2.04 1.77", "H -2.10 -2.08 0.29", "H -1.18 -3.52 0.78", "C -0.75 2.65 0.71", "N 0.25 1.94 -0.12", "H -0.62 3.73 0.63", "H -1.76 2.38 0.40", "H -0.63 2.36 1.77", "H 2.39 1.89 -0.23", "H 1.74 1.99 1.39", "H 1.68 3.44 0.35", "Ru -1.46 -0.11 -2.32", "Ru 2.63 2.21 -2.32", "Ru -0.02 2.24 -2.25", "O -2.71 5.28 -1.11", "O 2.63 5.29 -1.11", "Ru 1.31 -1.70 -4.33", "Ru 2.67 0.64 -4.35", "Ru 3.94 -0.17 -2.25", "Ru 2.68 -2.40 -2.25", "Ru -1.40 -1.69 -4.34", "Ru -0.05 -4.02 -4.29", "Ru -0.05 0.66 -4.36", "Ru -2.78 -2.39 -2.26", "Ru 1.22 -4.84 -2.22", "Ru -1.32 -4.84 -2.22", "Ru 1.22 4.52 -2.27", "Ru -2.73 2.20 -2.32", "Ru -1.30 4.50 -2.25", "Ru -4.05 -0.17 -2.26", "O -0.04 -8.68 -1.09", "Ru -0.04 -7.04 -2.22"]}, "run_times": ["the ground state of a slab in VASP, in PBEsol and then RPBE and then r²SCAN (89 atoms): 1,593 s on 16 vCPUs (Intel Xeon).", "a core hole of a slab in VASP, in PBEsol and then RPBE and then r²SCAN, 7 runs (89 atoms): 1,421 to 1,918 s each on 16 vCPUs (AMD EPYC, Intel Xeon)."]}